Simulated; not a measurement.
{"formula": "Mn3NpO6F2", "space_group": "C2/m", "property": "relaxed structure and formation energy", "method": {"name": "r²SCAN+U (U = 1.7 eV on Mn)", "program": "dft", "known_error": "On oxides and halides with a U in our tests, it missed measured formation enthalpies by 0.03 eV per atom and volumes by 1% on average."}, "notes": ["A learned potential took the relaxation's first steps, and DFT finished it. No distortion of lower symmetry was looked for, except any that an order of spins or orbitals brings, so the crystal may be unstable against one.", "The values with spin–orbit coupling rest on a further run, with no atom moved and the spins started along c. All the others leave it out. With Pa to Cm we haven't tested the coupling's effect on the formation energy against measurement, and it can differ much between functionals and between programs.", "The hull is built from a list of measured and predicted phases of these elements, in the same method. Most of those were relaxed by a learned potential and then loosely by DFT, which in a few left the potential's cell as it was.", "The energies of the metals with a U, and of O₂, F₂ and Cl₂, each have a shift that is fitted to measured formation enthalpies.", "In our tests on fluorides of Cr and Co, the method favoured the metal's higher valence by about 0.2 eV per metal atom, which bears on the energy above the hull.", "A label such as Mn1 counts that element's sites, in the structure's order.", "The formation energy is relative to Mn's fitted energy, α-Np, O₂'s fitted energy and F₂'s fitted energy.", "Our list of phases has no other structure of this formula, so none was compared.", "A partly filled 5f shell has several states in r²SCAN, and a calculation can end in one that is up to 0.1 eV per atom above the lowest, with another gap and another ranking of the magnetic orders.", "The moments on neptunium are the spins alone, without the orbital moment, which opposes the spin and is usually as large or larger. The real moments on neptunium, and their order, may be quite different, or they may vanish.", "Neptunium has no stable isotope, so this crystal is radioactive.", "r²SCAN+U can choose the wrong magnetic order, or give one to a crystal that really has none."], "caution": "Some of these results are doubtful; see the notes after them.", "values": {"formation_energy_eV_per_atom": -2.565, "energy_above_hull_meV_per_atom": 51, "band_gap_eV": 0.72, "gap_is_direct": false, "least_direct_gap_eV": 0.94, "density_g_per_cm3": 6.01, "volume_Å3_per_atom": 12.34, "magnetic_order": "ferromagnetic", "kind_of_order_is_decided_in_this_method": true, "net_moment_μB_per_formula_unit": 14.0, "formation_energy_with_spin_orbit_eV_per_atom": -2.588, "band_gap_with_spin_orbit_eV": 0.7, "dimensions_of_bonding": 3, "is_polar": false, "nearest_neighbours_Å": {"Mn–O": 1.93, "Np–O": 2.05, "Mn–F": 2.14}, "neighbours": {"Mn1": "2 F at 2.14 Å and 4 O at 2.17 Å [MnF₂O₄ octahedron, angles 87 to 93°]", "Mn2": "4 O (2 at 1.93 and 2 at 1.95 Å) and 2 F at 2.18 Å [MnO₄F₂ octahedron, uneven bonds, angles 83 to 97°]", "Np": "6 O (4 at 2.05 and 2 at 2.13 Å) [NpO₆ octahedron, angles 77 to 103°]", "O1": "2 Mn at 1.93 Å (105° apart) and 1 Np at 2.13 Å", "O2": "2 Mn at 1.95 and 2.17 Å and 1 Np at 2.05 Å", "F": "3 Mn (1 at 2.14 and 2 at 2.18 Å)"}, "shortest_distances_of_other_pairs_Å": {"Mn–Mn": 3.07, "Mn–Np": 3.07}, "lowest_mixture_of_other_formulas": [{"formula": "Mn5O8", "space_group": "C2/m", "share_of_atoms": 0.542, "formation_energy_eV_per_atom": -1.976, "structure_is_from": "the Materials Project"}, {"formula": "NpF4", "space_group": "C2/c", "share_of_atoms": 0.208, "formation_energy_eV_per_atom": -4.017, "structure_is_from": "OQMD"}, {"formula": "Np2O5", "space_group": "C2/c", "share_of_atoms": 0.146, "formation_energy_eV_per_atom": -3.421, "structure_is_from": "the Materials Project"}, {"formula": "Mn2O3", "space_group": "Pbca", "share_of_atoms": 0.104, "formation_energy_eV_per_atom": -2.018, "structure_is_from": "the Materials Project"}], "energy_above_that_mixture_meV_per_atom": 51}, "structure": {"cell": {"a": 10.633, "b": 6.138, "c": 4.554, "beta": 94.73}, "sites": [["Mn", "2a", 0, 0, 0], ["Mn", "4f", 0.25, 0.25, 0.5], ["Np", "2d", 0, 0.5, 0.5], ["O", "4i", 0.3119, 0, 0.2999], ["O", "8j", 0.0851, 0.2578, 0.2772], ["F", "4i", 0.1641, 0, 0.7595]], "relaxed_in": "r²SCAN+U (U = 1.7 eV on Mn)", "before_relaxation": {"source": "a calculated one from the Alexandria database", "space_group": "C2/m", "cell": {"a": 10.732, "b": 6.221, "c": 4.654, "beta": 94.38}, "sites": [["Mn", "2a", 0, 0, 0], ["Mn", "4f", 0.25, 0.25, 0.5], ["Np", "2d", 0, 0.5, 0.5], ["O", "4i", 0.3137, 0, 0.301], ["O", "8j", 0.084, 0.2593, 0.2796], ["F", "4i", 0.1645, 0, 0.7581]]}}, "notes_on_the_results": {"notes": ["Through its 4 O and 2 F, Mn1 shares corners with 8 Mn (Mn–O/F–Mn 127 to 132°) and 4 Np. Through its 4 O and 2 F, Mn2 shares edges with 2 Mn and 2 Np, and corners with 4 Mn (Mn–O/F–Mn 127 to 132°). Through its 6 O, Np shares edges with 4 Mn, and corners with 4 Mn.", "The gap depends on the magnetic order: on the k-points of the final runs in r²SCAN+U, an order with opposed spins at +4.9 meV per Mn or Np atom has a gap about 0.4 eV wider than the given order's.", "Occupations of the d shells' natural orbitals, out of 1 for each spin, with U = 1.7 eV on Mn: Mn1, majority 1.00, 0.99 × 2, 0.98, 0.95 and minority 0.09, 0.07, 0.02 × 3; Mn2, majority 0.99 × 3, 0.98, 0.51 and minority 0.25, 0.12, 0.08, 0.07, 0.05.", "The electrons with a U may settle in several states, and this is the lowest that a search found in this cell.", "The band gap is indirect, from the zone-boundary point k = (0.5, 0.5, 0) to the zone-boundary point k = (0.5, 0.5, −0.5). Both edges of the gap belong to the majority spin. The least direct gap within one spin lies at a point near k = (0.24, 0.55, −0.14). r²SCAN puts the filled 5f levels of neptunium too high and the empty ones too low, so the real gap may be much wider than r²SCAN's, as it was by 1.5 to 2 eV in our tests of three dioxides. Here k is in the reciprocal axes of the conventional cell."]}, "run_times": {"relaxation_and_ground_state": ["The learned potential PET-OMat, first guess at the structure, which DFT may not use (12 atoms): 7 s on 4 vCPUs (Intel Xeon).", "r²SCAN+U single point, 9 runs (12 atoms, spin-polarised): from 15 s (32 k-points, light settings) to 63 s (144 k-points, light settings) on 4 vCPUs (Intel Xeon), summing to 6.6 min.", "r²SCAN+U single point, 27 runs (spin-polarised): from 15 s (12 atoms, 120 k-points, light settings) to 8.5 min (48 atoms, 80 k-points) on 16 vCPUs (Intel Xeon), summing to 42 min.", "r²SCAN+U search for the lowest filling of the orbitals, 2 runs (12 atoms, 30 k-points, spin-polarised, light settings): 15 to 59 s each on 4 vCPUs (Intel Xeon).", "r²SCAN+U relaxation, 4 runs (spin-polarised): from 45 s (12 atoms, 72 k-points, 6 steps) to 15 min (48 atoms, 36 k-points, 6 steps) on 16 vCPUs (Intel Xeon), summing to 19 min.", "r²SCAN+U single point with band energies, 3 runs (12 atoms, 320 k-points, spin-polarised): from 31 s (bands at 59 k-points) to 66 s (bands at 242 k-points) on 16 vCPUs (Intel Xeon), summing to 2.3 min.", "r²SCAN+U single point with band energies (12 atoms, 80 k-points, bands at 18 k-points, spin-polarised): 44 s on 4 vCPUs (Intel Xeon).", "r²SCAN+U+SOC single point with band energies (12 atoms, 80 k-points, bands at 18 k-points): 95 s on 16 vCPUs (Intel Xeon).", "Together these used 18 vCPU-hours."]}}